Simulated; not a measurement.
{"formula": "Ti3Pd4Sb4", "space_group": "Pm", "property": "Bader charges", "method": {"name": "r²SCAN, with Bader's analysis of the density", "program": "our DFT code", "known_error": "In our tests on over 100 crystals, our DFT code's and VASP's mean charges of an element differed by 0.01 e in the median, and by about 0.3 e at most, in perchlorates, where our DFT code's match a calculation with all the electrons."}, "notes": ["Sites are numbered by element in the order of the structure's list, and are given only where an element's atoms differ by 0.05 e or more.", "A Bader charge is not an oxidation state: in a salt it's usually smaller, and in an alloy it also counts how the atoms share the space.", "Our own script averages the atoms' charges, and gives any maximum of the density on a bond between two like atoms of a non-metal or metalloid to those atoms.", "Electrons between the atoms, as in an electride, count as an atom's unless the density has a maximum there.", "The values leave out spin–orbit coupling."], "caution": "The crystal's structure or ground state is in some doubt; see the notes after the results.", "structure": {"cell": {"a": 6.597, "b": 4.119, "c": 7.875, "beta": 90.61}, "sites": [["Ti", "1a", 0, 0, 0], ["Ti", "1a", 0.4866, 0, 0.0949], ["Ti", "1b", 0.5748, 0.5, 0.4999], ["Pd", "1a", 0.4141, 0, 0.7353], ["Pd", "1a", 0.8888, 0, 0.3611], ["Pd", "1b", 0.1835, 0.5, 0.2286], ["Pd", "1b", 0.6659, 0.5, 0.8588], ["Sb", "1a", 0.2947, 0, 0.4164], ["Sb", "1a", 0.8232, 0, 0.6844], ["Sb", "1b", 0.2547, 0.5, 0.8986], ["Sb", "1b", 0.7687, 0.5, 0.1798]], "relaxed_in": "r²SCAN", "starting_structure": "a calculated one from the Open Quantum Materials Database"}, "values": {"mean_charges_e": {"Ti": 1.36, "Pd": -0.65, "Sb": -0.37}, "charges_of_unlike_sites_e": {"Ti1": 1.33, "Ti2": 1.35, "Ti3": 1.41, "Pd1": -0.63, "Pd2": -0.59, "Pd3": -0.69, "Pd4": -0.7, "Sb1": -0.35, "Sb2": -0.17, "Sb3": -0.37, "Sb4": -0.6}, "mean_basin_volumes_Å3": {"Ti": 11.7, "Pd": 19.5, "Sb": 25.2}}, "ground_state": {"method": "r²SCAN", "program": "our DFT code", "energy_above_hull_meV_per_atom": 98, "magnetic_order": "antiferromagnetic", "kind_of_order_is_decided_in_this_method": false}, "notes_on_the_results": {"notes": ["The remaining notes are on the crystal's structure and ground state.", "The crystal lies 98 meV per atom above another structure of this formula, one from OQMD in space group I-42m.", "The magnetic order is undecided, since the lowest states are too close to rank with confidence. Only some starts reach its moments, and DFT often gives such a metal moments that the real one lacks, so this one's may not be real."]}, "run_times": {"this_property": ["Our DFT code, r²SCAN single point with Bader charges (22 atoms, 210 k-points, spin-polarised): 7.9 min on 16 vCPUs (AMD EPYC)."]}}